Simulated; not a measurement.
{"material": "YB₂ on InAlAs₂(001)", "family": "metallic compounds on III–V and II–VI semiconductors", "design": {"semiconductor": "InAlAs2", "face": "(001)", "contact": "YB2"}, "name": "YB₂ on InAlAs₂(001)", "semiconductor": "InAlAs2", "semiconductor_face": "(001)", "contact": "YB2", "contact_structure": "relaxed from COD 1510853", "contact_space_group": "P6/mmm", "spin": "none, so any magnetic order is left out", "terminating_element": null, "segregated_element": null, "method": "Periodic cells of alternating semiconductor and contact, each with two interfaces and its own orientation of the contact, which takes the strain. The learned potential PET-MAD chose each cell's endings and arrangement. Our DFT code then relaxed all but the semiconductor's middle in r²SCAN (PAW, 480 eV). A barrier joins r²SCAN's Fermi level to the bulk's HSE06 band edges through the electrostatic potential in that middle, with spin–orbit coupling in the valence edge. It and the interface energy are means of the cell's two interfaces. The interface energy is against the bulk semiconductor and the strained contact, whose strain energy is the learned potential's, at the chemical potentials given, which are in the middle of any range that is left free, and against the pure element for any added atoms. That with no reservoir has each cell at the potentials that favour it least, of those that the two crystals allow with the difference between the two mixed elements held as given. A relaxation has settled once its forces are under 0.12 eV/Å and the next step promises under 0.03 eV, or once they are under 0.35 eV/Å and two steps have gained under 0.03 eV.", "check_against_measurements": {"summary": "This method failed its comparison with measurements on such contacts. Against 47 published barriers of cleanly laid contacts on III–V crystals, nearly all pure metals and two on an antimony-covered face, it was 0.30 eV off (root mean square), and 0.19 eV too low on average. The difference between two contacts on one crystal was 0.22 eV off, which is worse than the 0.17 eV of predicting none, though the difference between two semiconductors under one metal did beat that. These compounds, the ordered alloys and interface energies are unchecked. So these values are this method's, and aren't known to be a real contact's.", "properties": {}}, "notes": ["arsenic's chemical potential is against its layers as r²SCAN relaxed them, which lie much further apart than in grey arsenic", "every interface is clean and at 0 K; the search lets the outer 3 to 4 Å of each crystal mix, which for a reactive metal can take up most or all of the contact, as that may be only 11 Å thick", "the search is short and can miss the lowest arrangement, and the barriers have no image lowering or band bending", "the k-mesh is shifted to leave out the zone's centre, so states at a band's very edge aren't sampled; a negative barrier means that the Fermi level lies in the band, and its size is rough", "VASP supplied the band edges' small steps from the k-mesh to the true extrema, and the spin–orbit shift", "the two mixed elements' chemical potentials differ as the energies of formation of InAs and AlAs do, or as nearly as the contact allows", "InAlAs₂ is an ordered crystal, which stands for the alloy with equal parts"], "caution": "Some of these results are doubtful; see the notes after them.", "electron_barrier_eV": 0.33, "hole_barrier_eV": 1.03, "hse06_band_gap_eV": 1.36, "interface_energy_J_per_m2": 0.28, "interface_energy_with_no_reservoir_J_per_m2": 1.35, "values_are": "means over the cells", "cells_without_a_result": 0, "barrier_standard_error_eV": 0.13, "barrier_standard_error_is": "from these cells' scatter", "chemical_potentials_against_the_elements_eV": {"In": -0.37, "Al": -0.85, "As": -0.37, "Y": -0.96, "B": -0.48}, "cells": [{"contact_face": "(0001)", "contact_strains_percent": [2.9, -1.0], "area_angstrom2": 86.3, "formula": "Al20As45B54In20Y39", "electron_barrier_eV": 0.2, "hole_barrier_eV": 1.16, "interface_energy_J_per_m2": 0.28, "rough_electron_barriers_at_the_semiconductors_upper_and_lower_faces_from_the_field_in_its_middle_eV": [0.31, 0.08], "k_mesh": [6, 2, 1], "largest_force_eV_per_angstrom": 0.039, "relaxation_settled": true, "thickest_mixed_layer_angstrom": 0.9, "contact_atoms": 93, "contact_atoms_over_3.6_angstrom_from_the_semiconductors": 72, "structure_from_the_learned_potential": {"lattice_angstrom": [[4.156, 4.156, 0.0], [-12.467, 8.311, 0.0], [-0.407, 0.623, 40.182]], "species": ["B", "B", "B", "B", "B", "B", "B", "B", "B", "B", "B", "B", "B", "B", "B", "B", "B", "B", "Y", "Y", "Y", "Y", "Y", "Y", "Y", "Y", "Y", "As", "As", "As", "As", "As", "Y", "Y", "In", "In", "In", "In", "As", "As", "As", "As", "As", "In", "Al", "Al", "Al", "Al", "Al", "As", "As", "As", "As", "As", "In", "In", "In", "In", "In", "As", "As", "As", "As", "As", "Al", "Al", "Al", "Al", "Al", "As", "As", "As", "As", "As", "In", "In", "In", "In", "In", "As", "As", "As", "As", "As", "Al", "Al", "Al", "Al", "Al", "As", "As", "As", "As", "As", "In", "In", "In", "In", "In", "As", "As", "As", "As", "As", "Al", "Al", "Al", "Al", "Y", "Al", "As", "As", "As", "As", "As", "Y", "Y", "Y", "Y", "Y", "Y", "Y", "Y", "Y", "B", "B", "B", "B", "B", "B", "B", "B", "B", "B", "B", "B", "B", "B", "B", "B", "B", "B", "Y", "Y", "Y", "Y", "Y", "Y", "Y", "Y", "Y", "B", "B", "B", "B", "B", "B", "B", "B", "B", "B", "B", "B", "B", "B", "B", "B", "B", "B", "Y", "Y", "Y", "Y", "Y", "Y", "Y", "Y", "Y"], "cartesian_positions_angstrom": [[-0.152, 2.81, -16.44], [1.253, 4.207, -16.433], [0.751, 6.053, -16.43], [-1.991, 3.315, -16.423], [3.066, 3.727, -16.408], [0.318, 0.972, -16.415], [-2.468, 5.121, -16.376], [-10.327, 8.786, -16.369], [-1.074, 6.526, -16.378], [-8.902, 10.219, -16.36], [-6.588, 7.932, -16.329], [-5.723, 4.194, -16.34], [-9.843, 7.01, -16.335], [-7.079, 9.752, -16.328], [-4.301, 5.612, -16.332], [-7.987, 6.531, -16.32], [-3.351, 8.837, -16.318], [-4.772, 7.439, -16.316], [-1.58, 1.473, -14.635], [-0.55, 4.618, -14.578], [1.688, 2.313, -14.572], [-5.197, 9.329, -14.524], [-3.859, 3.749, -14.518], [-7.622, 11.658, -14.483], [-2.892, 6.925, -14.46], [-8.446, 8.379, -14.448], [-6.144, 6.087, -14.438], [-6.336, 8.166, -12.219], [2.006, 4.06, -12.233], [-5.869, 4.162, -12.186], [-10.3, 8.464, -12.152], [-2.025, 4.094, -12.167], [-0.155, 1.979, -11.543], [0.187, 6.17, -11.501], [-6.088, 10.36, -10.68], [-6.333, 6.174, -10.485], [-2.687, 6.227, -10.552], [-9.772, 10.461, -10.412], [0.394, 2.1, -8.751], [-8.35, 6.21, -8.818], [-0.421, 6.22, -8.728], [-7.906, 10.38, -8.687], [-4.421, 6.274, -8.655], [-2.093, 2.081, -8.046], [-8.237, 8.273, -7.376], [-4.36, 4.189, -7.319], [-4.234, 8.361, -7.336], [0.227, -0.016, -7.325], [-0.002, 4.16, -7.288], [-10.258, 8.314, -5.926], [-6.349, 4.161, -5.919], [-6.246, 8.309, -5.931], [2.17, 4.175, -5.989], [-2.157, 4.13, -5.978], [-6.233, 10.389, -4.298], [-2.078, 6.233, -4.298], [-6.233, 6.233, -4.298], [-10.389, 10.389, -4.298], [-2.078, 2.078, -4.298], [-8.311, 6.233, -2.695], [0.0, 6.233, -2.695], [-4.156, 6.233, -2.695], [-8.311, 10.389, -2.695], [0.0, 2.078, -2.695], [-8.311, 8.311, -1.348], [-4.156, 4.156, -1.348], [-4.156, 8.311, -1.348], [0.0, 0.0, -1.348], [0.0, 4.156, -1.348], [-10.389, 8.311, 0.0], [-6.233, 4.156, 0.0], [-6.233, 8.311, 0.0], [2.078, 4.156, 0.0], [-2.078, 4.156, 0.0], [-6.233, 10.389, 1.603], [-2.078, 6.233, 1.603], [-6.233, 6.233, 1.603], [-10.389, 10.389, 1.603], [-2.078, 2.078, 1.603], [-8.311, 6.233, 3.206], [0.0, 6.233, 3.206], [-4.156, 6.233, 3.206], [-8.311, 10.389, 3.206], [0.0, 2.078, 3.206], [-8.311, 8.311, 4.554], [-4.156, 4.156, 4.554], [-4.156, 8.311, 4.554], [0.0, 0.0, 4.554], [0.0, 4.156, 4.554], [-10.375, 8.26, 5.872], [-6.221, 4.158, 5.943], [-6.239, 8.325, 5.89], [2.057, 4.162, 5.9], [-2.078, 4.158, 5.975], [-10.316, 10.349, 7.412], [-6.305, 6.277, 7.491], [-6.241, 10.377, 7.514], [-2.126, 2.042, 7.548], [-2.139, 6.253, 7.575], [0.067, 1.775, 8.922], [-4.243, 6.477, 9.115], [-8.314, 10.277, 9.109], [-8.344, 6.251, 9.144], [-0.022, 6.307, 9.3], [-4.484, 4.468, 10.413], [-12.286, 8.168, 10.416], [-8.307, 8.279, 10.529], [-4.276, 8.462, 10.645], [-0.103, 3.65, 10.891], [0.686, 6.347, 11.764], [-10.34, 8.315, 11.96], [-2.526, 4.476, 11.968], [2.462, 4.4, 11.976], [-6.35, 8.404, 12.002], [-6.339, 4.454, 12.01], [-12.107, 8.119, 14.185], [-8.78, 9.005, 14.192], [-4.328, 4.3, 14.211], [-6.565, 6.617, 14.212], [-5.637, 9.998, 14.207], [-1.02, 5.301, 14.255], [-1.912, 2.118, 14.25], [1.333, 2.976, 14.266], [-3.415, 7.535, 14.267], [-7.473, 10.389, 16.047], [-8.404, 7.151, 16.054], [-3.8, 9.439, 16.058], [-9.295, 10.858, 16.058], [-4.739, 6.194, 16.069], [-5.216, 8.058, 16.073], [-10.697, 9.435, 16.068], [-10.221, 7.652, 16.068], [-2.904, 5.714, 16.076], [-6.99, 8.546, 16.073], [-1.509, 7.134, 16.08], [-0.075, 1.614, 16.075], [0.852, 4.851, 16.082], [2.677, 4.37, 16.081], [-6.153, 4.782, 16.09], [-0.554, 3.447, 16.088], [-2.412, 3.925, 16.093], [0.355, 6.667, 16.094], [-12.085, 8.068, 18.011], [-8.854, 8.997, 18.013], [-1.939, 2.065, 18.018], [1.301, 2.986, 18.016], [-4.274, 4.366, 18.023], [-1.028, 5.294, 18.021], [-6.574, 6.677, 18.022], [-3.353, 7.594, 18.026], [-5.632, 9.919, 18.02], [-10.231, 7.62, 19.949], [-7.003, 8.543, 19.955], [-0.077, 1.611, 19.933], [-9.307, 10.848, 19.941], [-2.4, 3.923, 19.935], [0.84, 4.843, 19.931], [-4.709, 6.233, 19.951], [-1.48, 7.156, 19.943], [-7.934, 5.309, 19.955], [-7.487, 10.36, 19.948], [-8.417, 7.131, 19.955], [2.671, 4.356, 19.933], [-10.717, 9.433, 19.94], [0.351, 6.668, 19.937], [-0.565, 3.435, 19.932], [-6.123, 4.819, 19.952], [-2.888, 5.743, 19.943], [-5.194, 8.054, 19.957], [-12.093, 8.056, 21.872], [-8.86, 8.989, 21.892], [-1.943, 2.061, 21.841], [1.296, 2.975, 21.851], [-4.267, 4.38, 21.869], [-1.027, 5.3, 21.847], [-6.562, 6.687, 21.903], [-3.341, 7.609, 21.892], [-5.628, 9.92, 21.9]]}, "structure_relaxed_in_r2scan": {"lattice_angstrom": [[4.156, 4.156, 0.0], [-12.467, 8.311, 0.0], [-0.462, 0.619, 40.031]], "species": ["B", "B", "B", "B", "B", "B", "B", "B", "B", "B", "B", "B", "B", "B", "B", "B", "B", "B", "Y", "Y", "Y", "Y", "Y", "Y", "Y", "Y", "Y", "As", "As", "As", "As", "As", "Y", "Y", "In", "In", "In", "In", "As", "As", "As", "As", "As", "In", "Al", "Al", "Al", "Al", "Al", "As", "As", "As", "As", "As", "In", "In", "In", "In", "In", "As", "As", "As", "As", "As", "Al", "Al", "Al", "Al", "Al", "As", "As", "As", "As", "As", "In", "In", "In", "In", "In", "As", "As", "As", "As", "As", "Al", "Al", "Al", "Al", "Al", "As", "As", "As", "As", "As", "In", "In", "In", "In", "In", "As", "As", "As", "As", "As", "Al", "Al", "Al", "Al", "Y", "Al", "As", "As", "As", "As", "As", "Y", "Y", "Y", "Y", "Y", "Y", "Y", "Y", "Y", "B", "B", "B", "B", "B", "B", "B", "B", "B", "B", "B", "B", "B", "B", "B", "B", "B", "B", "Y", "Y", "Y", "Y", "Y", "Y", "Y", "Y", "Y", "B", "B", "B", "B", "B", "B", "B", "B", "B", "B", "B", "B", "B", "B", "B", "B", "B", "B", "Y", "Y", "Y", "Y", "Y", "Y", "Y", "Y", "Y"], "cartesian_positions_angstrom": [[-0.138, 2.797, -16.285], [1.3, 4.226, -16.278], [0.785, 6.065, -16.28], [-1.952, 3.323, -16.268], [3.101, 3.741, -16.257], [0.336, 0.973, -16.26], [-2.429, 5.129, -16.256], [-10.308, 8.782, -16.238], [-0.99, 6.548, -16.252], [-8.858, 10.232, -16.234], [-6.544, 7.947, -16.208], [-5.644, 4.244, -16.235], [-9.796, 7.006, -16.195], [-7.044, 9.744, -16.2], [-4.25, 5.634, -16.239], [-7.952, 6.532, -16.188], [-3.296, 8.9, -16.203], [-4.746, 7.451, -16.2], [-1.599, 1.487, -14.455], [-0.52, 4.589, -14.445], [1.725, 2.302, -14.47], [-5.155, 9.311, -14.366], [-3.821, 3.819, -14.364], [-7.565, 11.62, -14.389], [-2.816, 7.016, -14.469], [-8.424, 8.38, -14.357], [-6.058, 6.112, -14.314], [-6.482, 8.197, -12.05], [1.792, 4.008, -12.167], [-5.995, 4.111, -12.044], [-10.33, 8.404, -12.047], [-2.025, 3.754, -12.074], [-0.23, 1.725, -11.433], [-0.128, 6.068, -11.297], [-6.129, 10.336, -10.534], [-6.37, 6.15, -10.259], [-3.705, 6.073, -11.706], [-9.899, 10.455, -10.326], [0.386, 2.161, -8.456], [-8.4, 6.2, -8.676], [-0.452, 6.255, -8.449], [-8.03, 10.426, -8.603], [-4.06, 6.201, -8.87], [-2.125, 1.993, -9.207], [-8.253, 8.278, -7.304], [-4.233, 4.247, -7.31], [-4.162, 8.224, -7.395], [0.122, 0.025, -7.21], [-0.0, 4.234, -7.126], [-10.292, 8.309, -5.886], [-6.286, 4.178, -5.924], [-6.196, 8.292, -5.942], [2.151, 4.174, -5.897], [-2.142, 4.152, -5.897], [-6.233, 10.389, -4.298], [-2.078, 6.233, -4.298], [-6.233, 6.233, -4.298], [-10.389, 10.389, -4.298], [-2.078, 2.078, -4.298], [-8.311, 6.233, -2.695], [0.0, 6.233, -2.695], [-4.156, 6.233, -2.695], [-8.311, 10.389, -2.695], [0.0, 2.078, -2.695], [-8.311, 8.311, -1.348], [-4.156, 4.156, -1.348], [-4.156, 8.311, -1.348], [0.0, 0.0, -1.348], [0.0, 4.156, -1.348], [-10.389, 8.311, 0.0], [-6.233, 4.156, 0.0], [-6.233, 8.311, 0.0], [2.078, 4.156, 0.0], [-2.078, 4.156, 0.0], [-6.233, 10.389, 1.603], [-2.078, 6.233, 1.603], [-6.233, 6.233, 1.603], [-10.389, 10.389, 1.603], [-2.078, 2.078, 1.603], [-8.311, 6.233, 3.206], [0.0, 6.233, 3.206], [-4.156, 6.233, 3.206], [-8.311, 10.389, 3.206], [0.0, 2.078, 3.206], [-8.311, 8.311, 4.554], [-4.156, 4.156, 4.554], [-4.156, 8.311, 4.554], [0.0, 0.0, 4.554], [0.0, 4.156, 4.554], [-10.372, 8.28, 5.859], [-6.227, 4.165, 5.943], [-6.234, 8.311, 5.888], [2.057, 4.201, 5.878], [-2.082, 4.19, 5.934], [-10.312, 10.394, 7.387], [-6.28, 6.272, 7.538], [-6.188, 10.382, 7.492], [-2.185, 2.102, 7.534], [-2.12, 6.25, 7.594], [0.034, 1.818, 8.816], [-4.215, 6.466, 9.146], [-8.286, 10.282, 9.038], [-8.344, 6.294, 9.176], [-0.037, 6.371, 9.252], [-4.358, 4.43, 10.435], [-12.276, 8.177, 10.301], [-8.331, 8.354, 10.542], [-4.247, 8.462, 10.63], [0.034, 3.013, 11.247], [0.562, 6.086, 11.693], [-10.424, 8.642, 11.87], [-2.396, 4.197, 11.958], [2.536, 4.388, 11.915], [-6.348, 8.458, 11.97], [-6.291, 4.384, 11.962], [-12.105, 8.144, 14.215], [-8.817, 9.008, 14.221], [-4.318, 4.316, 14.191], [-6.573, 6.642, 14.207], [-5.643, 9.988, 14.233], [-1.066, 5.292, 14.256], [-1.978, 2.082, 14.245], [1.371, 2.99, 14.276], [-3.401, 7.576, 14.272], [-7.489, 10.386, 16.042], [-8.423, 7.154, 16.034], [-3.793, 9.466, 16.038], [-9.29, 10.868, 16.058], [-4.743, 6.212, 16.045], [-5.231, 8.059, 16.042], [-10.728, 9.437, 16.049], [-10.231, 7.651, 16.055], [-2.933, 5.719, 16.05], [-6.996, 8.564, 16.05], [-1.492, 7.166, 16.058], [-0.083, 1.633, 16.064], [0.826, 4.845, 16.06], [2.658, 4.372, 16.076], [-6.149, 4.807, 16.063], [-0.572, 3.438, 16.065], [-2.425, 3.929, 16.069], [0.323, 6.678, 16.067], [-12.104, 8.073, 18.014], [-8.864, 9.002, 18.013], [-1.953, 2.072, 18.019], [1.281, 2.99, 18.009], [-4.278, 4.373, 18.012], [-1.04, 5.308, 18.009], [-6.58, 6.686, 18.016], [-3.364, 7.604, 18.004], [-5.636, 9.932, 18.012], [-10.237, 7.638, 19.936], [-7.004, 8.567, 19.928], [-0.083, 1.622, 19.925], [-9.316, 10.861, 19.922], [-2.4, 3.945, 19.919], [0.832, 4.854, 19.917], [-4.706, 6.253, 19.918], [-1.482, 7.174, 19.922], [-7.937, 5.322, 19.932], [-7.51, 10.359, 19.931], [-8.441, 7.136, 19.927], [2.64, 4.352, 19.925], [-10.744, 9.429, 19.921], [0.322, 6.669, 19.916], [-0.591, 3.44, 19.911], [-6.144, 4.818, 19.927], [-2.907, 5.748, 19.924], [-5.211, 8.063, 19.936], [-12.116, 8.055, 21.847], [-8.875, 8.996, 21.862], [-1.962, 2.071, 21.818], [1.272, 2.973, 21.825], [-4.27, 4.392, 21.835], [-1.032, 5.306, 21.831], [-6.572, 6.701, 21.85], [-3.348, 7.622, 21.85], [-5.634, 9.932, 21.865]]}}, {"contact_face": "(10-10)", "contact_strains_percent": [5.3, -3.5], "area_angstrom2": 103.6, "formula": "Al24As56B64In24Y41", "electron_barrier_eV": 0.46, "hole_barrier_eV": 0.9, "interface_energy_J_per_m2": 0.28, "rough_electron_barriers_at_the_semiconductors_upper_and_lower_faces_from_the_field_in_its_middle_eV": [0.55, 0.38], "k_mesh": [4, 2, 1], "largest_force_eV_per_angstrom": 0.096, "relaxation_settled": true, "thickest_mixed_layer_angstrom": 2.5, "contact_atoms": 105, "contact_atoms_over_3.6_angstrom_from_the_semiconductors": 69, "structure_from_the_learned_potential": {"lattice_angstrom": [[-8.311, 0.0, 0.0], [-4.156, -12.467, 0.0], [1.947, 2.756, 39.39]], "species": ["Y", "Y", "Y", "Y", "Y", "Y", "Y", "Y", "B", "B", "B", "B", "B", "B", "B", "B", "B", "B", "B", "B", "B", "B", "B", "B", "Y", "Y", "Y", "Y", "Y", "Y", "Y", "Y", "As", "As", "As", "As", "As", "As", "As", "Y", "In", "In", "In", "In", "In", "In", "As", "As", "As", "As", "As", "As", "Al", "Al", "Al", "Al", "Al", "Al", "As", "As", "As", "As", "As", "As", "In", "In", "In", "In", "In", "In", "As", "As", "As", "As", "As", "As", "Al", "Al", "Al", "Al", "Al", "Al", "As", "As", "As", "As", "As", "As", "In", "In", "In", "In", "In", "In", "As", "As", "As", "As", "As", "As", "Al", "Al", "Al", "Al", "Al", "Al", "As", "As", "As", "As", "As", "As", "In", "In", "In", "In", "In", "In", "As", "As", "As", "As", "As", "As", "Al", "Al", "Al", "Al", "Al", "Al", "As", "As", "As", "As", "As", "As", "As", "Y", "Y", "Y", "Y", "Y", "Y", "Y", "Y", "B", "B", "B", "B", "B", "B", "B", "B", "B", "B", "B", "B", "B", "B", "B", "B", "Y", "Y", "Y", "Y", "Y", "Y", "Y", "Y", "B", "B", "B", "B", "B", "B", "B", "B", "B", "B", "B", "B", "B", "B", "B", "B", "Y", "Y", "Y", "Y", "Y", "Y", "Y", "Y", "B", "B", "B", "B", "B", "B", "B", "B", "B", "B", "B", "B", "B", "B", "B", "B"], "cartesian_positions_angstrom": [[-10.9, -11.604, -16.933], [-3.631, -8.498, -16.899], [-5.759, -2.303, -16.869], [-8.314, -6.96, -16.874], [-9.389, -3.836, -16.854], [-4.705, -5.418, -16.856], [-7.277, -10.105, -16.844], [-2.161, -0.721, -16.823], [-4.888, -10.788, -16.046], [-9.613, -9.289, -15.988], [-8.118, -1.48, -15.946], [-8.665, -12.457, -15.912], [-2.345, -6.187, -15.908], [-5.973, -7.753, -15.865], [-3.444, -3.1, -15.869], [-7.049, -4.626, -15.845], [-4.406, -12.307, -15.25], [-10.122, -7.737, -15.228], [-2.888, -4.654, -15.166], [-5.39, -9.299, -15.139], [-9.104, -10.849, -15.138], [-7.611, -3.035, -15.054], [-6.472, -6.194, -15.045], [-4.004, -1.542, -15.038], [-6.414, -0.794, -14.003], [-7.981, -8.598, -13.921], [-11.167, -10.067, -13.848], [-1.775, -2.277, -13.818], [-5.228, -3.918, -13.833], [-8.857, -5.407, -13.838], [-3.923, -7.043, -13.775], [-7.633, -11.936, -13.349], [-4.838, -12.073, -13.256], [-5.543, -9.646, -12.982], [-7.636, -3.009, -12.801], [-6.472, -6.482, -12.786], [-2.857, -4.538, -12.42], [-10.098, -8.262, -11.895], [-9.7, -12.436, -11.402], [-8.22, -0.236, -10.706], [-2.532, -2.015, -10.613], [-6.669, -11.009, -10.291], [-2.107, -6.148, -10.311], [-6.178, -5.458, -10.277], [-10.281, -10.134, -10.063], [-6.099, -2.596, -10.069], [-4.295, -10.466, -8.765], [-8.28, -6.143, -8.757], [-8.45, -2.117, -8.692], [-4.178, -6.258, -8.704], [-4.079, -2.114, -8.482], [-8.308, -10.297, -8.406], [-8.281, -8.164, -7.243], [-8.319, -4.164, -7.273], [-4.179, -8.342, -7.34], [-4.097, -4.228, -7.221], [-4.183, 0.006, -7.189], [-0.013, -0.028, -7.257], [-10.408, -8.301, -5.956], [-2.041, -4.171, -5.886], [-6.207, -8.294, -5.92], [-6.224, -4.158, -5.932], [-10.424, -12.474, -5.895], [-6.231, -12.465, -5.9], [-10.389, -10.389, -4.298], [-2.078, -6.233, -4.298], [-6.233, -10.389, -4.298], [-6.233, -6.233, -4.298], [-6.233, -2.078, -4.298], [-2.078, -2.078, -4.298], [-8.311, -10.389, -2.695], [-8.311, -6.233, -2.695], [-4.156, -10.389, -2.695], [-4.156, -6.233, -2.695], [-4.156, -2.078, -2.695], [-8.311, -2.078, -2.695], [-8.311, -8.311, -1.348], [-8.311, -4.156, -1.348], [-4.156, -8.311, -1.348], [-4.156, -4.156, -1.348], [-4.156, 0.0, -1.348], [0.0, 0.0, -1.348], [-10.389, -8.311, 0.0], [-2.078, -4.156, 0.0], [-6.233, -8.311, 0.0], [-6.233, -4.156, 0.0], [-10.389, -12.467, 0.0], [-6.233, -12.467, 0.0], [-10.389, -10.389, 1.603], [-2.078, -6.233, 1.603], [-6.233, -10.389, 1.603], [-6.233, -6.233, 1.603], [-6.233, -2.078, 1.603], [-2.078, -2.078, 1.603], [-8.311, -10.389, 3.206], [-8.311, -6.233, 3.206], [-4.156, -10.389, 3.206], [-4.156, -6.233, 3.206], [-4.156, -2.078, 3.206], [-8.311, -2.078, 3.206], [-8.311, -8.311, 4.554], [-8.311, -4.156, 4.554], [-4.156, -8.311, 4.554], [-4.156, -4.156, 4.554], [-4.156, 0.0, 4.554], [0.0, 0.0, 4.554], [-10.394, -8.306, 5.885], [-2.078, -4.164, 5.913], [-6.236, -8.256, 5.927], [-6.236, -4.154, 5.93], [-10.386, -12.539, 5.928], [-6.229, -12.491, 5.873], [-6.235, -10.399, 7.412], [-10.361, -10.408, 7.423], [-1.967, -2.072, 7.497], [-2.198, -6.252, 7.508], [-6.314, -6.181, 7.585], [-6.194, -2.134, 7.601], [-4.146, -10.416, 8.967], [-8.288, -10.368, 9.034], [-8.458, -6.193, 9.139], [-4.016, -2.097, 9.142], [-4.237, -6.199, 9.222], [-8.276, -2.141, 9.261], [-8.167, -12.427, 10.359], [-4.327, -8.401, 10.365], [-12.203, -12.409, 10.385], [-8.526, -8.301, 10.404], [-3.452, -4.151, 10.468], [-9.11, -4.197, 10.526], [-10.607, -8.677, 11.733], [-6.472, -8.356, 11.801], [-6.005, -11.954, 11.891], [-5.931, -0.042, 11.881], [-4.664, -3.535, 12.638], [-8.158, -5.114, 12.685], [-1.101, -1.767, 12.721], [-8.437, -10.318, 13.568], [-6.96, -2.596, 13.713], [-5.772, -5.912, 13.715], [-3.62, -1.076, 13.726], [-4.553, -8.853, 13.741], [-2.254, -4.21, 13.759], [-12.01, -11.924, 13.823], [-9.514, -7.313, 13.863], [-0.999, -1.78, 14.932], [-8.203, -4.946, 14.932], [-4.566, -3.47, 14.965], [-3.504, -6.567, 14.994], [-7.17, -8.098, 15.089], [-6.144, -11.176, 15.108], [-10.766, -9.707, 15.113], [-5.678, -0.335, 15.173], [-6.619, -9.626, 15.692], [-8.74, -3.387, 15.748], [-7.652, -6.538, 15.764], [-1.486, -0.245, 15.769], [-5.144, -1.88, 15.802], [-10.272, -11.242, 15.826], [-4.058, -5.013, 15.801], [-2.964, -8.123, 15.85], [-6.399, -4.205, 16.733], [-2.771, -2.632, 16.745], [-5.322, -7.325, 16.757], [-10.029, -5.758, 16.755], [-7.959, -11.986, 16.762], [-8.962, -8.898, 16.777], [-4.305, -10.429, 16.783], [-7.478, -1.098, 16.784], [-7.668, -6.522, 17.743], [-4.056, -4.976, 17.745], [-8.733, -3.41, 17.716], [-10.278, -11.23, 17.817], [-6.634, -9.648, 17.819], [-2.993, -8.101, 17.782], [-5.112, -1.891, 17.773], [-1.477, -0.294, 17.767], [-7.148, -8.094, 18.674], [-3.524, -6.533, 18.682], [-8.199, -4.97, 18.651], [-5.624, -0.32, 18.699], [-6.135, -11.212, 18.688], [-10.801, -9.664, 18.704], [-4.578, -3.427, 18.678], [-0.95, -1.858, 18.667], [-4.818, -8.873, 19.654], [-9.495, -7.31, 19.62], [-5.858, -5.757, 19.636], [-3.286, -1.092, 19.645], [-12.114, -11.993, 19.655], [-8.471, -10.446, 19.65], [-2.235, -4.196, 19.627], [-6.914, -2.644, 19.644], [-7.151, -8.091, 20.586], [-3.521, -6.525, 20.594], [-8.193, -4.97, 20.578], [-5.622, -0.317, 20.628], [-6.135, -11.222, 20.616], [-10.804, -9.652, 20.608], [-4.569, -3.426, 20.624], [-0.942, -1.867, 20.601], [-6.65, -9.673, 21.522], [-2.984, -8.063, 21.513], [-7.666, -6.537, 21.488], [-5.096, -1.873, 21.562], [-1.472, -0.324, 21.529], [-10.315, -11.214, 21.549], [-4.035, -4.977, 21.538], [-8.722, -3.411, 21.494]]}, "structure_relaxed_in_r2scan": {"lattice_angstrom": [[-8.311, 0.0, 0.0], [-4.156, -12.467, 0.0], [1.933, 2.744, 39.341]], "species": ["Y", "Y", "Y", "Y", "Y", "Y", "Y", "Y", "B", "B", "B", "B", "B", "B", "B", "B", "B", "B", "B", "B", "B", "B", "B", "B", "Y", "Y", "Y", "Y", "Y", "Y", "Y", "Y", "As", "As", "As", "As", "As", "As", "As", "Y", "In", "In", "In", "In", "In", "In", "As", "As", "As", "As", "As", "As", "Al", "Al", "Al", "Al", "Al", "Al", "As", "As", "As", "As", "As", "As", "In", "In", "In", "In", "In", "In", "As", "As", "As", "As", "As", "As", "Al", "Al", "Al", "Al", "Al", "Al", "As", "As", "As", "As", "As", "As", "In", "In", "In", "In", "In", "In", "As", "As", "As", "As", "As", "As", "Al", "Al", "Al", "Al", "Al", "Al", "As", "As", "As", "As", "As", "As", "In", "In", "In", "In", "In", "In", "As", "As", "As", "As", "As", "As", "Al", "Al", "Al", "Al", "Al", "Al", "As", "As", "As", "As", "As", "As", "As", "Y", "Y", "Y", "Y", "Y", "Y", "Y", "Y", "B", "B", "B", "B", "B", "B", "B", "B", "B", "B", "B", "B", "B", "B", "B", "B", "Y", "Y", "Y", "Y", "Y", "Y", "Y", "Y", "B", "B", "B", "B", "B", "B", "B", "B", "B", "B", "B", "B", "B", "B", "B", "B", "Y", "Y", "Y", "Y", "Y", "Y", "Y", "Y", "B", "B", "B", "B", "B", "B", "B", "B", "B", "B", "B", "B", "B", "B", "B", "B"], "cartesian_positions_angstrom": [[-10.901, -11.594, -16.93], [-3.634, -8.489, -16.891], [-5.769, -2.296, -16.861], [-8.299, -6.947, -16.857], [-9.371, -3.824, -16.86], [-4.715, -5.414, -16.847], [-7.275, -10.093, -16.843], [-2.151, -0.718, -16.846], [-4.892, -10.779, -16.052], [-9.606, -9.278, -16.018], [-8.12, -1.465, -15.958], [-8.639, -12.43, -15.951], [-2.333, -6.158, -15.947], [-5.965, -7.736, -15.858], [-3.427, -3.076, -15.922], [-7.036, -4.609, -15.843], [-4.416, -12.304, -15.256], [-10.136, -7.717, -15.239], [-2.884, -4.627, -15.25], [-5.392, -9.271, -15.136], [-9.099, -10.84, -15.142], [-7.626, -3.036, -15.041], [-6.476, -6.165, -15.039], [-3.993, -1.532, -15.07], [-6.429, -0.788, -14.021], [-7.994, -8.598, -13.903], [-11.18, -10.029, -13.891], [-1.775, -2.287, -13.848], [-5.174, -3.874, -13.824], [-8.877, -5.366, -13.837], [-3.942, -7.009, -13.77], [-7.694, -11.986, -13.367], [-4.861, -12.069, -13.268], [-5.553, -9.666, -13.007], [-7.62, -2.985, -12.79], [-6.486, -6.47, -12.765], [-2.859, -4.54, -12.27], [-10.127, -8.283, -11.894], [-9.708, -12.559, -11.345], [-8.252, -0.295, -10.734], [-2.585, -2.011, -10.692], [-6.645, -10.968, -10.322], [-2.122, -6.209, -10.275], [-6.199, -5.401, -10.276], [-10.289, -10.217, -10.094], [-6.092, -2.597, -9.971], [-4.295, -10.486, -8.741], [-8.277, -6.174, -8.74], [-8.447, -2.128, -8.657], [-4.212, -6.284, -8.692], [-4.007, -2.132, -8.466], [-8.305, -10.3, -8.423], [-8.289, -8.18, -7.239], [-8.32, -4.185, -7.276], [-4.185, -8.36, -7.338], [-4.09, -4.253, -7.228], [-4.154, 0.001, -7.212], [0.007, -0.045, -7.261], [-10.414, -8.301, -5.938], [-2.039, -4.174, -5.87], [-6.213, -8.299, -5.905], [-6.22, -4.162, -5.922], [-10.399, -12.472, -5.896], [-6.216, -12.466, -5.888], [-10.389, -10.389, -4.298], [-2.078, -6.233, -4.298], [-6.233, -10.389, -4.298], [-6.233, -6.233, -4.298], [-6.233, -2.078, -4.298], [-2.078, -2.078, -4.298], [-8.311, -10.389, -2.695], [-8.311, -6.233, -2.695], [-4.156, -10.389, -2.695], [-4.156, -6.233, -2.695], [-4.156, -2.078, -2.695], [-8.311, -2.078, -2.695], [-8.311, -8.311, -1.348], [-8.311, -4.156, -1.348], [-4.156, -8.311, -1.348], [-4.156, -4.156, -1.348], [-4.156, 0.0, -1.348], [0.0, 0.0, -1.348], [-10.389, -8.311, 0.0], [-2.078, -4.156, 0.0], [-6.233, -8.311, 0.0], [-6.233, -4.156, 0.0], [-10.389, -12.467, 0.0], [-6.233, -12.467, 0.0], [-10.389, -10.389, 1.603], [-2.078, -6.233, 1.603], [-6.233, -10.389, 1.603], [-6.233, -6.233, 1.603], [-6.233, -2.078, 1.603], [-2.078, -2.078, 1.603], [-8.311, -10.389, 3.206], [-8.311, -6.233, 3.206], [-4.156, -10.389, 3.206], [-4.156, -6.233, 3.206], [-4.156, -2.078, 3.206], [-8.311, -2.078, 3.206], [-8.311, -8.311, 4.554], [-8.311, -4.156, 4.554], [-4.156, -8.311, 4.554], [-4.156, -4.156, 4.554], [-4.156, 0.0, 4.554], [0.0, 0.0, 4.554], [-10.392, -8.309, 5.885], [-2.075, -4.162, 5.918], [-6.235, -8.258, 5.924], [-6.234, -4.151, 5.918], [-10.385, -12.528, 5.92], [-6.226, -12.486, 5.87], [-6.228, -10.4, 7.428], [-10.353, -10.407, 7.448], [-1.958, -2.059, 7.51], [-2.172, -6.261, 7.522], [-6.296, -6.178, 7.586], [-6.194, -2.126, 7.598], [-4.142, -10.42, 8.989], [-8.277, -10.364, 9.047], [-8.426, -6.176, 9.131], [-4.025, -2.091, 9.117], [-4.219, -6.196, 9.206], [-8.259, -2.131, 9.261], [-8.185, -12.436, 10.37], [-4.312, -8.389, 10.38], [-12.224, -12.411, 10.431], [-8.471, -8.28, 10.407], [-3.447, -4.125, 10.456], [-9.113, -4.188, 10.538], [-10.556, -8.643, 11.694], [-6.453, -8.391, 11.854], [-6.029, -11.985, 11.886], [-5.938, 0.001, 11.927], [-4.677, -3.558, 12.576], [-8.164, -5.107, 12.668], [-1.102, -1.796, 12.704], [-8.441, -10.321, 13.634], [-6.958, -2.606, 13.719], [-5.774, -5.893, 13.721], [-3.622, -1.124, 13.718], [-4.437, -8.79, 13.73], [-2.278, -4.217, 13.777], [-12.05, -11.934, 13.866], [-9.503, -7.285, 13.86], [-1.019, -1.8, 14.936], [-8.207, -4.944, 14.948], [-4.562, -3.453, 15.006], [-3.511, -6.563, 15.014], [-7.219, -8.108, 15.087], [-6.164, -11.17, 15.142], [-10.8, -9.733, 15.133], [-5.679, -0.33, 15.189], [-6.617, -9.621, 15.739], [-8.756, -3.394, 15.754], [-7.66, -6.526, 15.791], [-1.497, -0.251, 15.791], [-5.143, -1.884, 15.826], [-10.306, -11.242, 15.889], [-4.054, -5.003, 15.832], [-2.978, -8.119, 15.896], [-6.406, -4.205, 16.73], [-2.778, -2.636, 16.742], [-5.337, -7.336, 16.737], [-10.019, -5.761, 16.756], [-7.977, -12.001, 16.756], [-8.982, -8.899, 16.763], [-4.315, -10.426, 16.789], [-7.493, -1.096, 16.764], [-7.678, -6.524, 17.729], [-4.056, -4.972, 17.724], [-8.741, -3.405, 17.703], [-10.294, -11.23, 17.797], [-6.64, -9.648, 17.79], [-2.997, -8.098, 17.766], [-5.107, -1.888, 17.752], [-1.483, -0.291, 17.756], [-7.162, -8.083, 18.65], [-3.526, -6.526, 18.666], [-8.204, -4.964, 18.642], [-5.624, -0.325, 18.686], [-6.148, -11.22, 18.673], [-10.806, -9.659, 18.693], [-4.584, -3.432, 18.667], [-0.961, -1.866, 18.655], [-4.824, -8.861, 19.626], [-9.499, -7.302, 19.6], [-5.858, -5.748, 19.607], [-3.292, -1.102, 19.627], [-12.117, -12.004, 19.618], [-8.478, -10.444, 19.61], [-2.241, -4.198, 19.608], [-6.915, -2.648, 19.616], [-7.162, -8.089, 20.542], [-3.524, -6.522, 20.566], [-8.201, -4.974, 20.55], [-5.633, -0.32, 20.587], [-6.148, -11.216, 20.572], [-10.812, -9.66, 20.563], [-4.576, -3.423, 20.593], [-0.951, -1.865, 20.56], [-6.661, -9.67, 21.498], [-3.006, -8.063, 21.474], [-7.665, -6.528, 21.458], [-5.108, -1.878, 21.531], [-1.479, -0.324, 21.493], [-10.326, -11.213, 21.501], [-4.048, -4.982, 21.512], [-8.727, -3.406, 21.462]]}}], "notes_on_the_results": {"notes": ["in cells 1 and 2 the two interfaces together are rich in the semiconductor's anions, as the search could choose among a face's endings and add atoms; a real contact with fewer to draw on could have another barrier", "in 1 of its 2 cells the two crystals have mixed, so the interface isn't abrupt: the barrier there is that of the mixed layer found, and not of the contact's own crystal and face, and the interface energy includes the heat of that reaction, as far as this thin cell and short search let it go", "the search could add or remove atoms at the chemical potentials given, as if from a reservoir, and the interface energy includes what that gained; had the two crystals been their only source, with pure elements left over or the alloy's proportions shifted, the same cells would give 1.35 J/m², or less if those elements reacted in turn", "along (001) this ordered alloy is a stack of pure planes, and the search tried only three of each face's four endings, so which parent compound's layer meets the contact, and a surplus of up to a plane, may come from that limit or from only a slight preference"]}, "run_times": ["structure search with the learned potential PET-MAD, 6 runs (101 to 209 atoms): 520 to 1,356 s each on 16 vCPUs (AMD EPYC, Intel Xeon).", "r²SCAN relaxation in our DFT code, 2 runs (178 to 209 atoms): 204 to 562 s each on 16 vCPUs (AMD EPYC).", "r²SCAN single point in our DFT code (178 atoms): 684 s on 60 vCPUs (Intel Xeon).", "r²SCAN single point in our DFT code (209 atoms): 91 s on 60 vCPUs (AMD EPYC)."]}